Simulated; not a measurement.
{"material": "amorphous Sc₀.₆La₀.₄O₁.₅ on Si", "family": "amorphous insulators on silicon, germanium and other cubic channels", "design": {"channel": "Si", "host": "Sc", "guest": "La", "share": 0.4, "nitrogen": 0}, "what": "one periodic stack of amorphous Sc₀.₆La₀.₄O₁.₅ and Si(001), with two interfaces", "formula": "La18Sc26O82Si88", "method": "A stack is periodic, with two abrupt interfaces on Si(001), and has no native oxide, interlayer, hydrogen or fixed charge. The insulator has just enough extra anions to take the electrons of the faces' cut bonds. The insulator was melted and quenched between the faces by the learned potential PET-MAD, with every mass set to 25 u, under restraints that keep the channel whole, its back bonds free of anions, the anions apart and the film unpolarised. Then r²SCAN relaxed it for up to about eight steps at one k-point, with the channel's inner planes held, and lined up the two sides by the potentials at their atoms. The insulator's edges are medians over 6 cells of the glass alone, which PET-MAD quenched and r²SCAN relaxed. They are from PBE0 with 1/ε∞ of exact exchange, in one snapshot of PET-MAD's zero-point and 300 K vibrations. The channel's edges are HSE06's at r²SCAN's lattice, with the valence edge raised as spin–orbit coupling raises r²SCAN's. The code is our DFT code, but for the channel's lattice and spin–orbit shift and the glass's ε∞, which are VASP's.", "check_against_measurements": {"summary": "This method failed its check, against internal photoemission from one group on 12 channels and photoemission from seven groups on silicon. Between channels, a change in the insulator's conduction edge over the channel's valence edge was 0.68 eV off (root mean square), where 0.5 was allowed and predicting no change gives 0.70. A change of insulator was 0.69 eV off for electrons, against 0.64, and 0.87 for holes, against 0.92. Without silica, both were about twice as far off as predicting no change. Against internal photoemission, the conduction edges of insulators other than silica lay 0.5 eV too low on silicon, on average, and 0.5 eV too high on germanium. Barriers for holes were 0.7 eV too high on average, and Al₂O₃'s and HfO₂'s on silicon 0.9 to 2.3 eV too high. Nine of the alloy channels weren't compared, SiGe among them. The channel's gap, which the barrier for electrons subtracts, is unchecked, as are the density, the permittivity and the bonds.", "properties": {}}, "caveats": ["The potential feels no long-range field, and it sets where the ions near the interface end up, and so the interface's dipole. Melting eight pairs again in r²SCAN moved their mean barriers by up to 0.7 eV, and the standard errors leave that out.", "A stack has a gap if r²SCAN gives it over 0.3 eV at its one k-point. The others are averaged in, and the mean is unsound if they are the majority.", "By our own rule, a cell is partly crystallised if its cations' strongest Bragg peak is over half a perfect crystal's. Glassy ones have 0.15 to 0.4 of it, and some lie between.", "The hybrid's gaps of these glasses can miss those of real films by about 2 eV either way. Silica's is 9.9 eV against a measured 8.9 (Afanas'ev and Stesmans, 2000)."], "against_photoemission": "This very pair wasn't compared. In the check's LaScO₃ on Si, the insulator's conduction edge over the channel's valence edge is 0.18 eV below one group's measured value, and the barrier for holes is within 0.1 eV of what follows from that group's gap of the insulator. This design may miss by another amount.", "this_stack": {"electron_barrier_ev": 1.967, "hole_barrier_ev": 2.533, "r2scan_gap_at_one_k_point_ev": 1.226}, "mean_of_all_stacks": {"electron_barrier_ev": 1.966, "hole_barrier_ev": 2.535, "percent_with_a_gap": 90.0}, "partly_crystallised": false, "strongest_bragg_peak_of_the_cations": 0.27, "mean_atom_of_the_channel_faces": {"bonds_to_insulator_anions": 2.0, "bonds_to_insulator_cations": 0.0, "bonds_along_the_face": 0.0, "share_with_under_four_bonds": 0.0}, "largest_force_left_ev_angstrom": 0.327, "quench_ps": 13.8, "structure_from_learned_potential": {"lattice_angstrom": [[10.88, 0.0, 0.0], [0.0, 10.88, 0.0], [0.0, 0.0, 30.483]], "sites_fractional": [["Si", 0.9686, 0.9769, 0.4502], ["Si", 0.2805, 0.2554, 0.4521], ["Si", 0.9833, 0.4758, 0.4441], ["Si", 0.258, 0.7845, 0.4446], ["Si", 0.5026, 0.9545, 0.4416], ["Si", 0.7548, 0.2822, 0.4513], ["Si", 0.4643, 0.4867, 0.4546], ["Si", 0.783, 0.7484, 0.4455], ["Si", 0.1301, 0.359, 0.4057], ["Si", 0.3935, 0.1226, 0.405], ["Si", 0.1169, 0.8876, 0.4007], ["Si", 0.3609, 0.6223, 0.4058], ["Si", 0.6173, 0.3892, 0.4058], ["Si", 0.8642, 0.1289, 0.4077], ["Si", 0.6362, 0.8498, 0.3976], ["Si", 0.8866, 0.6183, 0.3981], ["Si", 0.997, 0.2433, 0.3596], ["Si", 0.2546, 0.0071, 0.3583], ["Si", 0.0044, 0.7525, 0.3558], ["Si", 0.2435, 0.4955, 0.359], ["Si", 0.5051, 0.2546, 0.3586], ["Si", 0.749, 0.0001, 0.3583], ["Si", 0.493, 0.7384, 0.357], ["Si", 0.7469, 0.5012, 0.3573], ["Si", 0.125, 0.125, 0.3123], ["Si", 0.375, 0.375, 0.3123], ["Si", 0.125, 0.625, 0.3123], ["Si", 0.375, 0.875, 0.3123], ["Si", 0.625, 0.125, 0.3123], ["Si", 0.875, 0.375, 0.3123], ["Si", 0.625, 0.625, 0.3123], ["Si", 0.875, 0.875, 0.3123], ["Si", 0.0, 0.0, 0.2677], ["Si", 0.25, 0.25, 0.2677], ["Si", 0.0, 0.5, 0.2677], ["Si", 0.25, 0.75, 0.2677], ["Si", 0.5, 0.0, 0.2677], ["Si", 0.75, 0.25, 0.2677], ["Si", 0.5, 0.5, 0.2677], ["Si", 0.75, 0.75, 0.2677], ["Si", 0.125, 0.375, 0.2231], ["Si", 0.375, 0.125, 0.2231], ["Si", 0.125, 0.875, 0.2231], ["Si", 0.375, 0.625, 0.2231], ["Si", 0.625, 0.375, 0.2231], ["Si", 0.875, 0.125, 0.2231], ["Si", 0.625, 0.875, 0.2231], ["Si", 0.875, 0.625, 0.2231], ["Si", 0.0, 0.25, 0.1785], ["Si", 0.25, 0.0, 0.1785], ["Si", 0.0, 0.75, 0.1785], ["Si", 0.25, 0.5, 0.1785], ["Si", 0.5, 0.25, 0.1785], ["Si", 0.75, 0.0, 0.1785], ["Si", 0.5, 0.75, 0.1785], ["Si", 0.75, 0.5, 0.1785], ["Si", 0.125, 0.125, 0.1338], ["Si", 0.375, 0.375, 0.1338], ["Si", 0.125, 0.625, 0.1338], ["Si", 0.375, 0.875, 0.1338], ["Si", 0.625, 0.125, 0.1338], ["Si", 0.875, 0.375, 0.1338], ["Si", 0.625, 0.625, 0.1338], ["Si", 0.875, 0.875, 0.1338], ["Si", 0.9992, 0.0008, 0.0863], ["Si", 0.249, 0.2545, 0.0905], ["Si", 0.9978, 0.4988, 0.088], ["Si", 0.2464, 0.7571, 0.0882], ["Si", 0.5042, 0.9932, 0.0881], ["Si", 0.7554, 0.2499, 0.0894], ["Si", 0.499, 0.4998, 0.0904], ["Si", 0.7495, 0.7527, 0.0863], ["Si", 0.1274, 0.376, 0.0431], ["Si", 0.3769, 0.1279, 0.0497], ["Si", 0.1271, 0.8815, 0.0388], ["Si", 0.378, 0.6301, 0.0473], ["Si", 0.6313, 0.3794, 0.0476], ["Si", 0.8758, 0.1313, 0.0406], ["Si", 0.6275, 0.8758, 0.0369], ["Si", 0.8731, 0.6218, 0.042], ["Si", 0.0273, 0.2359, 0.996], ["Si", 0.2445, 0.0366, 0.9992], ["Si", 0.0131, 0.7308, 0.9978], ["Si", 0.2383, 0.5253, 0.0032], ["Si", 0.5203, 0.2368, 0.0085], ["Si", 0.7321, 0.0322, 0.9931], ["Si", 0.5108, 0.7246, 0.9962], ["Si", 0.7222, 0.5155, 0.9975], ["Sc", 0.7828, 0.612, 0.6138], ["O", 0.1607, 0.6092, 0.6725], ["O", 0.4382, 0.7564, 0.9506], ["O", 0.1086, 0.5901, 0.8949], ["Sc", 0.5307, 0.1271, 0.6527], ["O", 0.5442, 0.2513, 0.5968], ["O", 0.7996, 0.6546, 0.7535], ["O", 0.5504, 0.802, 0.7929], ["O", 0.149, 0.0376, 0.8733], ["O", 0.16, 0.843, 0.9322], ["Sc", 0.1209, 0.5812, 0.7393], ["La", 0.1155, 0.2531, 0.5718], ["O", 0.5111, 0.3027, 0.6975], ["O", 0.5986, 0.6092, 0.8753], ["Sc", 0.8371, 0.807, 0.7063], ["O", 0.3587, 0.2536, 0.8836], ["La", 0.2067, 0.1396, 0.8086], ["O", 0.2341, 0.1821, 0.4959], ["La", 0.9115, 0.9643, 0.5808], ["O", 0.2027, 0.1623, 0.726], ["O", 0.1114, 0.3358, 0.6426], ["O", 0.6575, 0.5987, 0.6664], ["O", 0.6047, 0.2297, 0.891], ["La", 0.5015, 0.4405, 0.903], ["O", 0.994, 0.2953, 0.9483], ["La", 0.7781, 0.2685, 0.6033], ["O", 0.7118, 0.1679, 0.6699], ["O", 0.5073, 0.9589, 0.6202], ["O", 0.9365, 0.915, 0.661], ["O", 0.456, 0.2962, 0.9656], ["Sc", 0.8661, 0.4928, 0.5298], ["O", 0.2068, 0.7875, 0.6123], ["La", 0.0081, 0.1106, 0.6914], ["O", 0.8437, 0.4393, 0.6452], ["Sc", 0.0795, 0.7902, 0.6655], ["Sc", 0.1422, 0.8729, 0.7654], ["O", 0.5788, 0.9455, 0.4877], ["O", 0.7443, 0.0662, 0.5697], ["O", 0.2566, 0.4691, 0.5696], ["Sc", 0.8607, 0.066, 0.7918], ["O", 0.7458, 0.6778, 0.4905], ["O", 0.542, 0.3907, 0.8267], ["O", 0.6986, 0.4192, 0.7389], ["La", 0.9758, 0.9172, 0.8953], ["O", 0.0714, 0.8144, 0.827], ["O", 0.0937, 0.3006, 0.8361], ["Sc", 0.5262, 0.2035, 0.8286], ["O", 0.879, 0.0911, 0.8557], ["O", 0.8286, 0.7424, 0.8549], ["O", 0.1729, 0.9254, 0.6943], ["Sc", 0.2481, 0.687, 0.9292], ["O", 0.9593, 0.5922, 0.58], ["La", 0.6574, 0.5618, 0.8037], ["O", 0.6125, 0.1302, 0.9838], ["O", 0.8085, 0.9034, 0.7669], ["Sc", 0.8131, 0.5282, 0.7043], ["O", 0.6855, 0.2421, 0.4954], ["Sc", 0.5741, 0.7991, 0.6441], ["Sc", 0.3106, 0.9619, 0.6054], ["La", 0.9496, 0.3774, 0.7914], ["O", 0.866, 0.2052, 0.7477], ["O", 0.4934, 0.5552, 0.5011], ["O", 0.4604, 0.6843, 0.5946], ["O", 0.9061, 0.6687, 0.6644], ["Sc", 0.3232, 0.0282, 0.7111], ["O", 0.131, 0.1296, 0.9846], ["Sc", 0.4597, 0.1451, 0.9219], ["O", 0.5106, 0.0509, 0.715], ["O", 0.3334, 0.1129, 0.6481], ["O", 0.7088, 0.5006, 0.5665], ["O", 0.9357, 0.7523, 0.9527], ["La", 0.5392, 0.8076, 0.8733], ["O", 0.0373, 0.0277, 0.7726], ["La", 0.286, 0.3253, 0.6868], ["O", 0.2979, 0.504, 0.9539], ["Sc", 0.3281, 0.6587, 0.6426], ["O", 0.2035, 0.7866, 0.4948], ["O", 0.3216, 0.7615, 0.8716], ["O", 0.9859, 0.4661, 0.7169], ["Sc", 0.9177, 0.741, 0.7974], ["O", 0.614, 0.6168, 0.9833], ["O", 0.7077, 0.7745, 0.5947], ["La", 0.5604, 0.1051, 0.5384], ["O", 0.6552, 0.1156, 0.7872], ["La", 0.8118, 0.2366, 0.904], ["O", 0.959, 0.1425, 0.6144], ["O", 0.243, 0.694, 0.7732], ["La", 0.8816, 0.5848, 0.9011], ["O", 0.3748, 0.3672, 0.4687], ["O", 0.332, 0.0278, 0.9553], ["O", 0.0247, 0.5411, 0.4902], ["La", 0.5789, 0.7506, 0.5323], ["O", 0.8699, 0.8657, 0.4598], ["O", 0.936, 0.3431, 0.5541], ["Sc", 0.6197, 0.9432, 0.7537], ["O", 0.0216, 0.7609, 0.7342], ["O", 0.3198, 0.9299, 0.768], ["La", 0.474, 0.4557, 0.576], ["La", 0.1532, 0.6317, 0.5462], ["O", 0.8275, 0.4215, 0.8526], ["O", 0.2311, 0.4354, 0.7506], ["Sc", 0.2789, 0.9419, 0.8973], ["Sc", 0.372, 0.4276, 0.7944], ["O", 0.3057, 0.4994, 0.8497], ["O", 0.7589, 0.4528, 0.9508], ["O", 0.406, 0.4921, 0.6523], ["O", 0.0229, 0.0105, 0.4981], ["O", 0.4745, 0.5609, 0.7567], ["Sc", 0.4075, 0.748, 0.754], ["O", 0.666, 0.8566, 0.697], ["O", 0.1334, 0.6335, 0.9881], ["O", 0.8633, 0.3908, 0.4639], ["O", 0.1538, 0.0284, 0.5728], ["O", 0.3864, 0.2403, 0.7898], ["Sc", 0.6719, 0.2316, 0.7285], ["Sc", 0.2136, 0.9943, 0.5129], ["Sc", 0.1819, 0.6524, 0.8363], ["O", 0.7968, 0.0163, 0.9454], ["O", 0.4179, 0.7579, 0.6871], ["O", 0.4537, 0.0108, 0.8745], ["O", 0.0284, 0.5799, 0.802], ["Sc", 0.0192, 0.4928, 0.6471], ["La", 0.1796, 0.3664, 0.8995], ["O", 0.3735, 0.974, 0.5447], ["Sc", 0.5401, 0.4864, 0.699], ["O", 0.3721, 0.8826, 0.4526]]}, "structure_after_r2scan": {"lattice_angstrom": [[10.88, 0.0, 0.0], [0.0, 10.88, 0.0], [0.0, 0.0, 30.483]], "sites_fractional": [["Si", 0.9769, 0.9836, 0.4475], ["Si", 0.2899, 0.2545, 0.4531], ["Si", 0.9812, 0.4756, 0.4438], ["Si", 0.2586, 0.7851, 0.4415], ["Si", 0.4997, 0.96, 0.4382], ["Si", 0.7525, 0.2806, 0.4493], ["Si", 0.4671, 0.4919, 0.4537], ["Si", 0.7818, 0.7631, 0.4479], ["Si", 0.1312, 0.3583, 0.4074], ["Si", 0.393, 0.1262, 0.4028], ["Si", 0.1174, 0.8875, 0.398], ["Si", 0.3621, 0.6224, 0.4047], ["Si", 0.6177, 0.3918, 0.405], ["Si", 0.8645, 0.1295, 0.4065], ["Si", 0.6373, 0.8537, 0.397], ["Si", 0.8824, 0.6238, 0.4007], ["Si", 0.9982, 0.2448, 0.3595], ["Si", 0.255, 0.0078, 0.357], ["Si", 0.0021, 0.7508, 0.3556], ["Si", 0.2431, 0.4943, 0.3589], ["Si", 0.5065, 0.2574, 0.3576], ["Si", 0.7503, 0.0012, 0.3574], ["Si", 0.4947, 0.7397, 0.3567], ["Si", 0.7487, 0.5037, 0.3574], ["Si", 0.125, 0.125, 0.3123], ["Si", 0.375, 0.375, 0.3123], ["Si", 0.125, 0.625, 0.3123], ["Si", 0.375, 0.875, 0.3123], ["Si", 0.625, 0.125, 0.3123], ["Si", 0.875, 0.375, 0.3123], ["Si", 0.625, 0.625, 0.3123], ["Si", 0.875, 0.875, 0.3123], ["Si", 0.0, 0.0, 0.2677], ["Si", 0.25, 0.25, 0.2677], ["Si", 0.0, 0.5, 0.2677], ["Si", 0.25, 0.75, 0.2677], ["Si", 0.5, 0.0, 0.2677], ["Si", 0.75, 0.25, 0.2677], ["Si", 0.5, 0.5, 0.2677], ["Si", 0.75, 0.75, 0.2677], ["Si", 0.125, 0.375, 0.2231], ["Si", 0.375, 0.125, 0.2231], ["Si", 0.125, 0.875, 0.2231], ["Si", 0.375, 0.625, 0.2231], ["Si", 0.625, 0.375, 0.2231], ["Si", 0.875, 0.125, 0.2231], ["Si", 0.625, 0.875, 0.2231], ["Si", 0.875, 0.625, 0.2231], ["Si", 0.0, 0.25, 0.1785], ["Si", 0.25, 0.0, 0.1785], ["Si", 0.0, 0.75, 0.1785], ["Si", 0.25, 0.5, 0.1785], ["Si", 0.5, 0.25, 0.1785], ["Si", 0.75, 0.0, 0.1785], ["Si", 0.5, 0.75, 0.1785], ["Si", 0.75, 0.5, 0.1785], ["Si", 0.125, 0.125, 0.1338], ["Si", 0.375, 0.375, 0.1338], ["Si", 0.125, 0.625, 0.1338], ["Si", 0.375, 0.875, 0.1338], ["Si", 0.625, 0.125, 0.1338], ["Si", 0.875, 0.375, 0.1338], ["Si", 0.625, 0.625, 0.1338], ["Si", 0.875, 0.875, 0.1338], ["Si", 0.9999, 0.9998, 0.0867], ["Si", 0.2496, 0.2528, 0.0906], ["Si", 0.9973, 0.4981, 0.0882], ["Si", 0.2462, 0.7559, 0.0881], ["Si", 0.5048, 0.9918, 0.0883], ["Si", 0.7557, 0.2491, 0.0898], ["Si", 0.4982, 0.5001, 0.0908], ["Si", 0.7489, 0.7507, 0.0861], ["Si", 0.1258, 0.3731, 0.0436], ["Si", 0.3763, 0.1247, 0.05], ["Si", 0.1248, 0.8785, 0.0387], ["Si", 0.3755, 0.627, 0.0469], ["Si", 0.6291, 0.3772, 0.0488], ["Si", 0.8761, 0.1298, 0.0413], ["Si", 0.6253, 0.8722, 0.0366], ["Si", 0.8702, 0.6176, 0.0419], ["Si", 0.0258, 0.2342, 0.9964], ["Si", 0.2414, 0.034, 0.9999], ["Si", 0.0114, 0.7258, 0.9981], ["Si", 0.2363, 0.5199, 0.0032], ["Si", 0.5214, 0.233, 0.0096], ["Si", 0.7335, 0.0288, 0.9946], ["Si", 0.5071, 0.7204, 0.9956], ["Si", 0.7172, 0.5103, 0.9978], ["Sc", 0.776, 0.5973, 0.6131], ["O", 0.1498, 0.5925, 0.671], ["O", 0.434, 0.7497, 0.9497], ["O", 0.1033, 0.582, 0.8943], ["Sc", 0.5258, 0.1013, 0.6496], ["O", 0.5292, 0.2465, 0.5946], ["O", 0.7984, 0.6322, 0.754], ["O", 0.5425, 0.7852, 0.7929], ["O", 0.1431, 0.0265, 0.8732], ["O", 0.1552, 0.8363, 0.9331], ["Sc", 0.118, 0.5604, 0.7377], ["La", 0.0899, 0.2118, 0.5685], ["O", 0.5011, 0.2887, 0.6989], ["O", 0.5923, 0.6005, 0.8744], ["Sc", 0.8276, 0.7856, 0.7083], ["O", 0.3513, 0.2502, 0.8875], ["La", 0.1951, 0.1232, 0.8073], ["O", 0.2665, 0.1746, 0.4985], ["La", 0.8551, 0.936, 0.5879], ["O", 0.196, 0.1478, 0.7239], ["O", 0.1066, 0.3178, 0.6354], ["O", 0.6525, 0.5803, 0.6658], ["O", 0.5995, 0.2179, 0.8921], ["La", 0.4958, 0.4304, 0.9037], ["O", 0.9892, 0.2918, 0.9483], ["La", 0.7609, 0.256, 0.6016], ["O", 0.7018, 0.1531, 0.6684], ["O", 0.4923, 0.9294, 0.626], ["O", 0.9237, 0.8986, 0.6636], ["O", 0.4564, 0.2909, 0.9665], ["Sc", 0.8617, 0.4734, 0.5299], ["O", 0.197, 0.7753, 0.6119], ["La", 0.9987, 0.0935, 0.6921], ["O", 0.8385, 0.4215, 0.6437], ["Sc", 0.0709, 0.7738, 0.6658], ["Sc", 0.1386, 0.8558, 0.7634], ["O", 0.5757, 0.9615, 0.4843], ["O", 0.6981, 0.0502, 0.5713], ["O", 0.2602, 0.5191, 0.5794], ["Sc", 0.8515, 0.0491, 0.7917], ["O", 0.7321, 0.7076, 0.4938], ["O", 0.5349, 0.3723, 0.8269], ["O", 0.693, 0.4001, 0.7382], ["La", 0.969, 0.9052, 0.8949], ["O", 0.0689, 0.8016, 0.8252], ["O", 0.089, 0.2902, 0.8333], ["Sc", 0.52, 0.1823, 0.8305], ["O", 0.8706, 0.0805, 0.8553], ["O", 0.8324, 0.7327, 0.8564], ["O", 0.1682, 0.9092, 0.6932], ["Sc", 0.2418, 0.6798, 0.9291], ["O", 0.9493, 0.574, 0.5804], ["La", 0.6508, 0.5432, 0.8037], ["O", 0.6152, 0.1277, 0.985], ["O", 0.8004, 0.8848, 0.7677], ["Sc", 0.8083, 0.5067, 0.703], ["O", 0.6839, 0.2448, 0.4943], ["Sc", 0.561, 0.7693, 0.6473], ["Sc", 0.3065, 0.9398, 0.6056], ["La", 0.9379, 0.3635, 0.7907], ["O", 0.8574, 0.1861, 0.7469], ["O", 0.4932, 0.5638, 0.4998], ["O", 0.4651, 0.675, 0.5955], ["O", 0.8975, 0.6523, 0.664], ["Sc", 0.3183, 0.015, 0.71], ["O", 0.1314, 0.1298, 0.9845], ["Sc", 0.4529, 0.1387, 0.9239], ["O", 0.5084, 0.0396, 0.7139], ["O", 0.3298, 0.0976, 0.6469], ["O", 0.704, 0.4816, 0.5666], ["O", 0.9329, 0.7443, 0.953], ["La", 0.5291, 0.7975, 0.8716], ["O", 0.0286, 0.0103, 0.7703], ["La", 0.2817, 0.3073, 0.681], ["O", 0.2928, 0.4965, 0.9533], ["Sc", 0.3127, 0.6299, 0.6363], ["O", 0.202, 0.7855, 0.4915], ["O", 0.3127, 0.7538, 0.8713], ["O", 0.9816, 0.4454, 0.7154], ["Sc", 0.9164, 0.7231, 0.7978], ["O", 0.6108, 0.6127, 0.9832], ["O", 0.7063, 0.7674, 0.5969], ["La", 0.5332, 0.1235, 0.5306], ["O", 0.6476, 0.0969, 0.7876], ["La", 0.8051, 0.224, 0.9056], ["O", 0.9378, 0.1174, 0.6125], ["O", 0.2364, 0.6786, 0.7715], ["La", 0.8763, 0.5733, 0.9027], ["O", 0.3822, 0.3691, 0.4693], ["O", 0.3276, 0.0201, 0.9559], ["O", 0.0184, 0.5342, 0.4914], ["La", 0.5582, 0.7728, 0.534], ["O", 0.879, 0.874, 0.4613], ["O", 0.9204, 0.3199, 0.5515], ["Sc", 0.6107, 0.9266, 0.7545], ["O", 0.016, 0.7437, 0.7335], ["O", 0.3165, 0.9138, 0.7658], ["La", 0.475, 0.4575, 0.5731], ["La", 0.1339, 0.6457, 0.5456], ["O", 0.8212, 0.4119, 0.8527], ["O", 0.2349, 0.4199, 0.7462], ["Sc", 0.273, 0.9344, 0.8978], ["Sc", 0.3666, 0.4069, 0.7936], ["O", 0.2997, 0.488, 0.8474], ["O", 0.7497, 0.444, 0.951], ["O", 0.4055, 0.4728, 0.6506], ["O", 0.046, 0.0283, 0.4916], ["O", 0.4703, 0.5438, 0.7577], ["Sc", 0.4018, 0.7263, 0.7521], ["O", 0.6552, 0.8335, 0.6997], ["O", 0.1306, 0.6278, 0.9884], ["O", 0.8611, 0.3884, 0.4619], ["O", 0.1619, 0.009, 0.5701], ["O", 0.3785, 0.2181, 0.7925], ["Sc", 0.6572, 0.2118, 0.7275], ["Sc", 0.2259, 0.9827, 0.5103], ["Sc", 0.1788, 0.6398, 0.8353], ["O", 0.7987, 0.0141, 0.9468], ["O", 0.4075, 0.7237, 0.6864], ["O", 0.4465, 0.0096, 0.8732], ["O", 0.0266, 0.5634, 0.8008], ["Sc", 0.0144, 0.475, 0.6432], ["La", 0.1714, 0.3592, 0.898], ["O", 0.3836, 0.9467, 0.5451], ["Sc", 0.5315, 0.4713, 0.699], ["O", 0.3702, 0.8868, 0.4519]]}, "definitions": "The barrier for holes is the channel's valence edge less the insulator's, and that for electrons is the insulator's conduction edge less the channel's. By our own rule, the glass's valence edge passes over one filled level for every 20 anions, which in oxides usually puts it 0.2 to 0.7 eV under the highest, and with nitrogen can put it further. Its conduction edge passes over up to as many empty levels that are spread over fewer than ten atoms.", "run_times": ["r²SCAN and HSE06 on the channel's crystal in our DFT code (8 atoms): 26 s on 16 vCPUs (Intel Xeon).", "melt, quench and vibrations of the glass with PET-MAD, 6 runs (100 atoms): 1,692 to 2,012 s each on 4 vCPUs (AMD EPYC).", "r²SCAN relaxation of the glass in our DFT code, 6 runs (100 atoms): 200 to 399 s each on 16 vCPUs (AMD EPYC, Intel Xeon).", "levels of the glass in our DFT code, once with HSE06 and twice with dielectric-dependent PBE0, 6 runs (100 atoms): 235 to 506 s each on 16 vCPUs (AMD EPYC, Intel Xeon).", "melt and quench of the insulator on the channel with PET-MAD, 10 runs (214 atoms): 553 to 5,271 s each on 16 vCPUs (AMD EPYC, Intel Xeon).", "r²SCAN relaxation of the stack in our DFT code, 10 runs (214 atoms): 145 to 315 s each on 16 vCPUs (AMD EPYC, Intel Xeon)."]}